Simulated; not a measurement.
{"formula": "Nd2MgIrO6", "space_group": "P2_1/c", "property": "magnetic ordering temperature, exchange couplings and magnons", "method": {"name": "r²SCAN fit to collinear orders' energies, with a classical Monte Carlo", "program": "Our DFT code and UppASD 6.0.2", "known_error": "On insulators in our tests, it came within a quarter of the measured ordering temperature for 8 of 17, and was mostly too high."}, "notes": ["These values belong to the calculated collinear order, which may well not be the real one, and another order would have others.", "The couplings are from the energies of collinear orders, with the relaxed crystal held. 17 runs were made, in cells of up to 40 atoms. The k-meshes have 36 to 72 points.", "The Curie–Weiss temperature is much rougher than an ordering temperature, and can have the wrong sign where couplings compete.", "A coupling's neighbours are the number of such pairs that an atom of its first site has, on average.", "With the same couplings, quantum spins S would have mean-field and Curie–Weiss temperatures (S + 1)/S times as large as these classical ones.", "The values leave out spin–orbit coupling.", "The remaining notes are on the crystal's structure and ground state.", "Nd is calculated as trivalent, with its 4f electrons held in the core, so their moment and levels are left out. Its PAW file is pslibrary's, regenerated with an added f projector that was set by agreement with VASP.", "The ground state's values with spin–orbit coupling are our DFT code's without it, plus the changes that VASP finds in r²SCAN, since our DFT code can't add it with our PAW files that hold 4f electrons in the core.", "The magnetic orders were compared without spin–orbit coupling, which is strong on Ir, and can change which is lowest.", "r²SCAN can choose the wrong magnetic order, or give one to a crystal that really has none."], "caution": "Some of these results are doubtful; see the notes after them.", "structure": {"cell": {"a": 5.465, "b": 5.721, "c": 9.516, "beta": 125.29}, "sites": [["Nd", "4e", 0.2665, 0.0611, 0.7483], ["Mg", "2a", 0, 0, 0], ["Ir", "2d", 0.5, 0, 0.5], ["O", "4e", 0.1592, 0.0251, 0.2527], ["O", "4e", 0.2504, 0.7052, 0.0511], ["O", "4e", 0.3548, 0.2088, 0.0485]], "relaxed_in": "r²SCAN", "starting_structure": "a calculated one from the Materials Project"}, "values": {"neel_temperature_without_4f_moments_K": null, "mean_field_temperature_without_4f_moments_K": 22, "curie_weiss_temperature_without_4f_moments_K": 19, "model_keeps_the_order": true, "magnon_bandwidth_meV": 19, "fastest_magnon_speed_km_per_s": 2.4, "mean_spins_with_what_they_induce_μB": {"Ir": 1.0}, "chief_couplings": [{"pair": "Ir–Ir", "distance_Å": 5.46, "neighbours": 2, "spins": "opposed", "J_meV": 0.27}, {"pair": "Ir–Ir", "distance_Å": 5.55, "neighbours": 4, "spins": "parallel", "J_meV": 1.17}, {"pair": "Ir–Ir", "distance_Å": 5.72, "neighbours": 2, "spins": "parallel", "J_meV": 0.29}, {"pair": "Ir–Ir", "distance_Å": 7.77, "neighbours": 2, "spins": "opposed", "J_meV": -0.47}]}, "ground_state": {"method": "r²SCAN", "program": "our DFT code", "energy_above_hull_meV_per_atom": 0, "magnetic_order_without_4f_moments": "antiferromagnetic", "kind_of_order_is_decided_in_this_method": false}, "notes_on_the_results": {"notes": ["They are fitted to E = −Σ J e·e over pairs of unit vectors, so a positive J favours parallel spins. There are 6 couplings, out to 7.9 Å, which take in those of longer bonds. Of the couplings, 2 are too small to tell from none, and taken as none. The fit misses the energies by 0.29 meV per spin, where those energies span 5.2 meV per spin. So large a misfit could hide weak couplings that matter, so the results are rough. The 4f spins of Nd are left out, since those electrons are held in the core. So these results are for the other spins alone. In the real crystal the 4f spins couple to those, which can change the order, its temperature and its magnons, most where the other spins' own couplings are weak.", "All of one atom's couplings add up to: Ir +5.65 meV. In such a sum each counts as positive where it favours this order. In the model, parallel spins lie 0.41 meV per spin above this order, with the structure held.", "In the model this order is stable against every small turn, so no spiral, canting or other order lies lower.", "In a classical Monte Carlo (UppASD) it orders at 14 K, against 22 K in mean field. In two directions or three the order has next to no stiffness against a slow twist, since its couplings are weak there, or cancel. The Monte Carlo's figure then rests on what little holds the order together, and on the shape of the sample that was simulated, so it isn't given as a value. Whether and where the real crystal orders would also depend on quantum fluctuations and on the anisotropy, which is left out.", "The magnons are from linear spin-wave theory without anisotropy. The long waves' speed in the slowest direction couldn't be settled.", "The remaining notes are on the crystal's structure and ground state.", "The magnetic order is undecided, since the lowest states are too close to rank with confidence.", "The gap depends on the order: in r²SCAN and on the same k-points, another state, with a net moment of 1.0 μB per formula unit, has a gap that is 0.16 eV narrower.", "The ground state's band edges weren't searched for again with spin–orbit coupling, so its gap with that may be too wide.", "Without a U, the gap in r²SCAN of a compound with moments on an open d shell can be several times too narrow.", "Spin–orbit coupling takes the ground state's largest spin moment from 0.45 to 0.27 μB, as VASP has it in r²SCAN."]}, "run_times": {"this_property": ["Our DFT code, r²SCAN single point, 17 runs (spin-polarised): from 18 s (20 atoms, 72 k-points) to 47 s (40 atoms, 36 k-points) on 16 vCPUs (AMD EPYC), summing to 8.2 min.", "UppASD, classical Heisenberg Monte Carlo temperature scan with the model's ground state and spin waves (4 spins and 20 couplings per cell, supercells of some thousands of spins): 15 s on 16 vCPUs (Intel Xeon).", "Together these used 2.2 vCPU-hours."]}}